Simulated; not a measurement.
{"formula": "K2DyHoSe4", "space_group": "P2/m", "property": "refractive index and optical absorption", "method": {"name": "r²SCAN+rVV10 by independent particles, moved to HSE06's gap, without excitons, local fields, phonons or spin–orbit coupling", "program": "our DFT code", "known_error": "We have no test with 4f electrons held in the core, and in our tests on 54 other crystals with direct gaps over 1.2 eV, it missed the refractive index measured below the gap by 3% on average."}, "notes": ["The 4f electrons of Dy and Ho are held in the core, so every transition from or to them is missing, and the real crystal can absorb light below these onsets.", "The onsets share the error of HSE06's gap. In our tests on six semiconductors with 4f electrons in the core, HSE06's gap was narrower than the measured one, mostly an edge of absorption, by 0.35 eV on average and by up to 0.6.", "The remaining notes are on the crystal's structure and ground state.", "Dy and Ho are calculated as trivalent, with their 4f electrons held in the core, so those moments and levels are left out. Their PAW files are pslibrary's, regenerated with an added f projector that was set by agreement with VASP.", "The gap in r²SCAN+rVV10 is usually too narrow, but the 4f levels that are left out, above all Pr's and Tb's, can really lie inside a wide gap, and make the real one narrower still."], "values": {"refractive_index_at_long_wavelengths": 2.28, "electronic_permittivity": 5.22, "refractive_index_at_589_nm": 2.43, "refractive_index_at_589_nm_by_polarisation": {"perpendicular to the ab plane": 2.31, "along b": 2.48, "along a": 2.48}, "birefringence_at_long_wavelengths": 0.124, "birefringence_at_589_nm": 0.172, "abbe_number": null, "onset_of_direct_absorption_at_1_per_μm_eV": 3.51, "onset_above_band_gap_eV": 0.8, "onset_of_direct_absorption_at_10_per_μm_eV": 3.61, "direct_absorption_at_589_nm_per_μm": 0, "efficiency_of_an_ideal_solar_cell_0.5_μm_thick_by_direct_absorption_percent": 0.9}, "structure": {"cell": {"a": 7.2, "b": 4.155, "c": 7.923, "beta": 107.63}, "sites": [["K", "1a", 0, 0, 0], ["K", "1e", 0.5, 0.5, 0], ["Dy", "1f", 0, 0.5, 0.5], ["Ho", "1g", 0.5, 0, 0.5], ["Se", "2m", 0.2368, 0, 0.7073], ["Se", "2n", 0.2653, 0.5, 0.2932]], "relaxed_in": "r²SCAN+rVV10", "starting_structure": "a calculated one from the Alexandria database"}, "ground_state": {"method": "r²SCAN+rVV10", "program": "our DFT code", "energy_above_hull_meV_per_atom": 0, "magnetic_order_without_4f_moments": "none"}, "notes_on_the_results": {"notes": ["Every transition is moved up by 0.47 eV, which makes the least direct gap 2.71 eV, as in HSE06. That is also its band gap.", "The transition across r²SCAN+rVV10's least direct gap, at Γ, is forbidden or nearly so: its Kane energy 2|p|²/m is under 0.01 eV. The first transition at that point whose mean Kane energy is 1 eV or more lies 0.82 eV higher.", "Direct absorption that is under 1 per μm, but can still matter in a thick piece, begins at the least direct gap of 2.71 eV.", "The polarisations' onsets lie close together: their spread, from where one reaches 1 per μm to where all do, is 0.08 eV.", "Up to 10 eV, the mean ε₂, smoothed by 0.1 eV, has peaks of 9.5 at 4.1 eV, 8.2 at 6.6 eV and 8.2 at 7.7 eV.", "The mean index rises by 0.1263 from 656 to 486 nm, for an Abbe number of 11.3, which doesn't count, since the crystal absorbs at or near those wavelengths.", "Sunlight (AM1.5G) offers 3.9 mA/cm² above the band gap of 2.71 eV, of which a film 500 nm thick on a mirror, with no reflection at its front, absorbs 0.4. With only the radiative loss of a perfect absorber with that gap, a film's efficiency would be 0.9%."]}, "run_times": {"this_property": ["Our DFT code, HSE06 single point with band energies (8 atoms, 50 k-points, bands at 4 k-points): 2.0 min on 16 vCPUs (Intel Xeon).", "Our DFT code, r²SCAN+rVV10 single point with independent-particle optics (8 atoms, 80 k-points, 103 bands, k·p interpolation between the k-points): 84 s on 4 vCPUs (Intel Xeon).", "Our DFT code, r²SCAN+rVV10 single point with independent-particle optics (8 atoms, 80 k-points, 1 k-point for the optics, 26 empty bands): 30 s on 4 vCPUs (Intel Xeon).", "Together these used 39 vCPU-minutes."]}}